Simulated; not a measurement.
{"formula": "Ti6TaAl5", "space_group": "Cmmm", "property": "electric field gradients and quadrupole couplings", "method": {"name": "r²SCAN", "program": "dft", "known_error": "In our tests on 74 crystals, 83 quadrupole couplings of various elements lay typically 10% from the measured ones, and within 25% four times in five, though small ones can be far off."}, "notes": ["The gradients are for atoms at rest. Vzz is the tensor's principal value of largest size. A coupling is the size of eQVzz/h, for the isotope's tabulated quadrupole moment Q (Stone, IAEA, INDC(NDS)-0833, 2021). A site's number counts its element's sites in the structure's order.", "Spin–orbit coupling is left out, which can move the gradients at and beside Ta. In our tests it moved some heavy elements' by next to nothing, and Bi's in Bi₂Se₃ by over half."], "caution": "Some of these results are doubtful; see the notes after them.", "structure": {"cell": {"a": 4.514, "b": 13.614, "c": 6.354}, "sites": [["Ti", "4k", 0, 0, 0.264], ["Ti", "8n", 0, 0.3313, 0.2413], ["Ta", "2b", 0.5, 0, 0], ["Al", "2c", 0.5, 0, 0.5], ["Al", "4i", 0, 0.1529, 0], ["Al", "4j", 0, 0.1709, 0.5]], "relaxed_in": "r²SCAN", "starting_structure": "a calculated one from the Alexandria database"}, "values": {"sites": {"Ti1": {"Vzz_1e21_V_per_m2": 2.47, "asymmetry": 0.98, "isotope": "49Ti", "quadrupole_coupling_size_MHz": 14.8, "highest_NQR_line_MHz": 2.84}, "Ti2": {"Vzz_1e21_V_per_m2": -2.98, "asymmetry": 0.27, "isotope": "49Ti", "quadrupole_coupling_size_MHz": 17.8, "highest_NQR_line_MHz": 3.78}, "Ta": {"Vzz_1e21_V_per_m2": -1.54, "asymmetry": 0.91, "isotope": "181Ta", "quadrupole_coupling_size_MHz": 118, "highest_NQR_line_MHz": 23.0}, "Al1": {"Vzz_1e21_V_per_m2": 1.47, "asymmetry": 0.93, "Vzz_axis": "along b", "isotope": "27Al", "quadrupole_coupling_size_MHz": 5.2, "highest_NQR_line_MHz": 1.39}, "Al2": {"Vzz_1e21_V_per_m2": 1.28, "asymmetry": 0.86, "Vzz_axis": "along c", "isotope": "27Al", "quadrupole_coupling_size_MHz": 4.54, "highest_NQR_line_MHz": 1.23}, "Al3": {"Vzz_1e21_V_per_m2": 0.25, "asymmetry": 0.71, "Vzz_axis": "along a", "isotope": "27Al", "quadrupole_coupling_size_MHz": 0.884, "highest_NQR_line_MHz": 0.245}}}, "ground_state": {"method": "r²SCAN", "program": "dft", "energy_above_hull_meV_per_atom": 47, "magnetic_order": "none"}, "notes_on_the_results": {"notes": ["By Löwdin's projections, Al1's p orbital along the axis of Vzz holds 0.81 electrons, and the two across it 0.89 each on average; Al2's p orbital along the axis of Vzz holds 0.80 electrons, and the two across it 0.90 each on average; Al3's p orbital along the axis of Vzz holds 0.84 electrons, and the two across it 0.84 each on average. These counts move charge from anions to cations, so they compare only between sites with like neighbours, and to about 0.03 electron. In our tests an imbalance of under 0.2 electron followed the gradient poorly.", "At Ti1, Ti2 and Ta, a coarser mesh of k-points may change the gradient by up to a quarter, or by 0.04 × 10²¹ V/m² where it is small.", "Where the asymmetry is near 1, Vzz's sign and axis say little."]}, "run_times": {"this_property": ["r²SCAN single point with electric field gradients, 2 runs (12 atoms): 5 s (480 k-points) and 7 s (960 k-points) on 16 vCPUs (AMD EPYC).", "r²SCAN single point (12 atoms, 480 k-points): 6 s on 16 vCPUs (AMD EPYC).", "Together these used 4.8 vCPU-minutes."]}}